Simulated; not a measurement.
{"formula": "Na3PaPu2N6", "space_group": "C2/m", "property": "magnetic ground state among collinear orders", "method": {"name": "r²SCAN", "program": "dft", "known_error": "On compounds of Ce, Yb and the actinides in our tests, it told rightly whether a magnet has a net moment or is an antiferromagnet in 29 of 41, and gave moments to 30 of 43 that have no magnetic order."}, "notes": ["The moments are spins alone, and a site's is that within a sphere whose radius is about 0.4 of its atom's shortest bond.", "A label such as N1 counts that element's sites, in the structure's order.", "The values with spin–orbit coupling rest on a further run, with no atom moved and the spins started along c. All the others leave it out. A small change in an actinide's spin doesn't show that the coupling matters little.", "Few compounds of Pa have been made, so a missing competing phase is likelier than usual.", "A partly filled 5f shell has several states in r²SCAN, and a calculation can end in one that is up to 0.1 eV per atom above the lowest, with another gap and another ranking of the magnetic orders.", "The moments on plutonium are the spins alone, without the orbital moment, which opposes the spin and is usually as large or larger. The real moments on plutonium, and their order, may be quite different, or they may vanish.", "r²SCAN puts the filled 5f levels of plutonium too high and the empty ones too low, so the real gap may be much wider than r²SCAN's.", "With spin–orbit coupling a gap in r²SCAN is usually too narrow, so it needn't be nearer the real one than the gap without."], "caution": "Some of these results are doubtful; see the notes after them.", "structure": {"cell": {"a": 15.289, "b": 3.485, "c": 6.893, "beta": 101.91}, "sites": [["Na", "2a", 0, 0, 0], ["Na", "4i", 0.3315, 0, 0.6672], ["Pa", "2c", 0, 0, 0.5], ["Pu", "4i", 0.3322, 0, 0.1646], ["N", "4i", 0.1551, 0, 0.6252], ["N", "4i", 0.1806, 0, 0.0447], ["N", "4i", 0.4856, 0, 0.2847]], "relaxed_in": "r²SCAN", "starting_structure": "a calculated one from the Alexandria database"}, "values": {"magnetic_order": "antiferromagnetic", "kind_of_order_is_decided_in_this_method": false, "net_moment_μB_per_formula_unit": 0.0, "site_moments_μB": {"Pu": [3.1, -3.1], "N1": [0.19, -0.19], "N2": [0.29, -0.29], "N3": [0.05, -0.05]}, "with_spin_orbit": {"sizes_of_spin_moments_μB": {"Pu": 2.9, "N": {"from": 0.04, "to": 0.25}}}, "without_it_on_the_same_k_points": {"sizes_of_spin_moments_μB": {"Pu": 3.1, "N": {"from": 0.05, "to": 0.28}}}, "list_of_orders": [{"order": "the ground state's order (spins opposed in none of the Pu–Pu pairs at 3.49 Å, none at 5.96 Å and 1/3 at 6.03 Å)", "energy_meV_per_magnetic_atom": -0.6}, {"order": "spins opposed in none of the Pu–Pu pairs at 3.49 Å, all at 5.96 Å and none at 6.03 Å", "energy_meV_per_magnetic_atom": -0.5}, {"order": "parallel spins", "energy_meV_per_magnetic_atom": 0}, {"order": "spins opposed in none of the Pu–Pu pairs at 3.49 Å, all at 5.96 Å and 1/3 at 6.03 Å", "energy_meV_per_magnetic_atom": 0.6}]}, "ground_state": {"method": "r²SCAN", "program": "dft", "energy_above_hull_meV_per_atom": 12}, "notes_on_the_results": {"notes": ["By their coarse meshes of k-points, the list's energies can be several meV off.", "The magnetic order is undecided, since the lowest states are too close to rank with confidence. One of them has a net moment of 6.0 μB per formula unit, and the values are for another. Spins are parallel out to 5.96 Å, and opposed in 1/3 of the Pu–Pu pairs at 6.03 Å and in all at 6.16 Å. The spins form (100) layers 2.5 to 5.0 Å apart, two up and two down.", "This is the lowest state found from 13 collinear starts. The list's distances and energies, per Pu, are from rougher runs with fewer k-points, on the structure relaxed from parallel spins. With the full k-points, and relaxed only where that promised a gain, this state lies 0.9 meV per Pu below parallel spins. Relaxing this order promised next to no gain, so its structure is the one to which the parallel start relaxed. The list leaves out further states, from +28 up."]}}